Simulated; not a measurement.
{"formula": "Ba2WMoO8", "space_group": "I-4", "property": "piezoelectric response", "method": {"name": "r²SCAN, from the Berry phases and stresses of strained cells, the Born charges and the vibrations at Γ, at 0 K", "program": "dft", "known_error": "In our tests of r²SCAN on three crystals like wurtzite, d₃₃ was 2 to 20% from the measured one, and a soft crystal's coefficients, or those whose electrons' and atoms' parts largely cancel, can be much further off."}, "notes": ["The coefficients are the independent ones of one domain, in Voigt's notation, with x along a and y in the plane of a and b. e is for a held strain, and d for a free crystal. Both change sign in the inverted crystal.", "The values leave out spin–orbit coupling.", "The remaining notes are on the crystal's structure and ground state.", "In a wide-gap oxide of Ti, V, Nb, Ta, Mo or W, the gap in r²SCAN is typically 0 to 15% below the measured edge of absorption, by our tests."], "caution": "Some of these results are doubtful; see the notes after them.", "structure": {"cell": {"a": 5.63, "c": 12.722}, "sites": [["Ba", "2a", 0, 0, 0], ["Ba", "2c", 0, 0.5, 0.25], ["W", "2b", 0, 0, 0.5], ["Mo", "2d", 0, 0.5, 0.75], ["O", "8g", 0.1229, 0.2697, 0.8279], ["O", "8g", 0.1229, 0.7676, 0.4218]], "relaxed_in": "r²SCAN", "starting_structure": "a guess, made by putting other elements into another crystal's structure, and relaxing or resizing it with learned potentials"}, "values": {"largest_longitudinal_e_C_per_m2": 0.01, "largest_longitudinal_d_pC_per_N": 0.2, "largest_shear_d_pC_per_N": 0.5, "size_of_hydrostatic_d_pC_per_N": 0.0, "largest_longitudinal_g_mV_m_per_N": 2.2, "largest_thickness_coupling_k2_percent": 0.0, "largest_shear_thickness_coupling_k2_percent": 0.0, "largest_clamped_film_e31f_C_per_m2": 0.02, "largest_harvesting_figure_GPa": 0.0, "e_C_per_m2": {"e14": 0.01, "e15": -0.01, "e31": 0.01, "e36": -0.01}, "d_pC_per_N": {"d14": 0.5, "d15": -0.2, "d31": 0.1, "d36": -0.1}, "elastic_constants_GPa": {"C11": 98.3, "C12": 56.9, "C13": 44.9, "C33": 86.3, "C44": 28.6, "C66": 35.0, "C16": -11.5}}, "ground_state": {"method": "r²SCAN", "program": "dft", "energy_above_hull_meV_per_atom": 0, "magnetic_order": "none"}, "notes_on_the_results": {"notes": ["The longitudinal e is largest in size along (x, y, z) = (0.50, 0.64, 0.58), at +0.01 C/m². Of that, +0.01 comes from the electrons with the atoms held, and 0.00 from the atoms' shifts.", "A plate's most nearly longitudinal thickness vibration has a coupling k² of under 0.1%, however the plate is cut. A shear thickness vibration's k² is under 0.1% in any cut.", "In a film that its substrate holds in the plane, the transverse coefficient e₃₁,f, which is the charge on its faces for a stretch in the plane, is up to 0.02 C/m² in size, with the film's normal along (x, y, z) = (0.52, 0.52, 0.68). The harvesting figure e₃₁,f²/ε is under 0.1 GPa.", "In size, the largest longitudinal d is 0.2 pC/N, along (x, y, z) = (0.51, 0.63, 0.58). The largest voltage coefficient g of a plate with electrodes on its faces, which is d over the free crystal's permittivity, both along its normal, is 2.2 mV m/N, along (x, y, z) = (0.50, 0.62, 0.60). The largest shear coefficient of any cut is 0.5 pC/N in size, with the field along (x, y, z) = (0.57, 0.82, 0.00), and the shear in a plane that contains the field. The crystal isn't polar, so an equal pressure on all sides gives no polarisation.", "No total e here reaches 0.1 C/m², and two programs' values can differ by 0.02 C/m², so e and the figures that follow from it are rough."]}, "run_times": {"this_property": ["r²SCAN DFPT Γ-point phonons, permittivity and Born charges with their ground state (12 atoms, 4×4×4 k-mesh, further k-points of its own for the field's response): 16 s on 16 vCPUs (AMD EPYC).", "r²SCAN single point with Berry-phase polarisation, 5 runs (12 atoms, 5×5×5 k-mesh): 15 to 35 s each on 4 vCPUs (Intel Xeon), summing to 2.2 min.", "Together these used 13 vCPU-minutes."]}}